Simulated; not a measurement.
{"formula": "Mg2IrIn3", "space_group": "P6_3/mmc", "property": "optical response and colour of a metal", "method": {"name": "r²SCAN", "program": "dft", "known_error": "In our tests on 21 metals, its reflectance near 633 nm missed the measured one by 4 percentage points in the median, but by 19 to 28 in copper, TiN and AuAl₂, and in an earlier test by 38 in VN."}, "notes": ["The spectrum is that of independent particles, without local fields or spin–orbit coupling. The free electrons' damping isn't calculated, but taken as 0.1 eV. The transitions between bands are smeared by 0.1 eV, and their lifetimes, which would smooth peaks and dips, are left out.", "A reflectance is a flat surface's at normal incidence, and the colour is that of its mirror reflection in daylight. They and ε are means over polarisations. The film is free-standing and has that mean ε, and the sunlight is AM1.5G. The sphere is far smaller than the wavelength, and a value for a range is a mean over photon energy. The dip is the lowest clear local minimum from 390 to 750 nm, and its place is only rough.", "The lowest plasmon is taken as the first energy at which ε₁ rises through zero with an ε₂ under 2, or under 5 if that zero is sharp. The strongest peak of energy loss can lie far higher. Over 8 eV ε₁ often grazes zero, so the plasmon can be many eV wide, and another zero could have counted. Its energy hasn't been tested against measurement."], "values": {"unscreened_plasma_energy_of_free_electrons_eV": 4.92, "least_unscreened_plasma_energy_over_polarisations_eV": 4.78, "polarisation_of_plasmon_and_onset": "none, as they are those of the mean ε", "lowest_plasmon_eV": 12.91, "interband_onset_eV": null, "reflectance_percent": {"450 nm": 62, "550 nm": 58, "633 nm": 55, "650 nm": 56}, "permittivity_at_633_nm": {"ε1": 0.95, "ε2": 22}, "dip_in_reflectance": {"wavelength_nm": 610, "reflectance_percent": 54}, "interband_ε2": {"0.5 eV": 80, "0.75 eV": 39, "1 eV": 26, "1.25 eV": 20, "1.5 eV": 23, "2 eV": 22, "3 eV": 15, "5 eV": 6.7}, "colour_CIELAB": {"L*": 80, "a*": -2, "b*": -4, "C*": 4}, "sunlight_absorbed_by_an_opaque_piece_percent": 38, "daylight_through_a_10_nm_film_percent": 17, "width_of_hyperbolic_range_eV": 0.0, "absorption_of_a_small_sphere_in_water_um2_per_um3": {"400 to 700 nm": 13, "700 to 1350 nm": 5.6}, "mean_interband_ε2_from_800_to_2500_nm": 33}, "structure": {"cell": {"a": 5.749, "c": 8.79}, "sites": [["Mg", "4f", "1/3", "2/3", 0.0558], ["Ir", "2a", 0, 0, 0], ["In", "6h", 0.8327, 0.6654, 0.25]], "relaxed_in": "r²SCAN", "starting_structure": "a guess, made by putting other elements into a known structure and scaling its cell"}, "ground_state": {"method": "r²SCAN", "program": "dft", "energy_above_hull_meV_per_atom": 172, "magnetic_order": "none"}, "notes_on_the_results": {"notes": ["The free electrons' plasma energy is 4.92 eV (4.8 across c and 5.2 along c). The mean ε₁ first rises through zero at 1.37 eV, but with an ε₂ of 22 that is too damped to count as a plasmon. The lowest zero that is sharp, or has little loss, is the plasmon at 12.91 eV.", "Up to 8 eV, the mean ε₂ of the transitions between bands has a local peak of 27 at 2.3 eV. It is already over 1 at 0.3 eV, the lowest energy that is looked at, so no onset is given. A clear window, in which it stays under 1 just above the plasmon, is looked for only where the plasmon lies under 5 eV.", "At 633 nm, by axis, ε is 2.2 + 23i across c and −1.5 + 19i along c.", "The absorption of a small sphere of it in water has no strong, clear peak between 0.5 and 5 eV, but rises to 68 μm² per μm³ by 5 eV. The sphere's plasmon needs ε₁ near −3.5 and a small ε₂.", "From 1.75 eV to 2.03 eV, ε₁ is negative for one polarisation and positive for another, and that is the widest of several such stretches. But to count as hyperbolic it has to be larger in size than ε₂ in both, and no such range is 0.05 eV wide. Within that stretch it comes nearest at 1.95 eV, where ε is 2.0 + 23i across c and −1.7 + 20i along c."]}, "run_times": {"this_property": ["r²SCAN single point with independent-particle optics (12 atoms, 320 k-points, 161 bands, k·p interpolation between the k-points): 2.5 min on 4 vCPUs (AMD EPYC)."]}}